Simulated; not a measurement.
{"material": "amorphous SiO₂/largely crystalline HfO₂ with an oxide layer of 50% Dy and 50% P", "family": "dipole layers between amorphous silica and largely crystalline hafnia", "design": {"dopant": "Dy", "codopant": "P", "share": 50}, "added_cations_1e14_per_cm2": {"Dy": 3.63, "P": 3.63}, "method": "Learned potentials made this structure. NEP89 quenched the two films, and PET-MAD relaxed them, and then, with every mass set to 25 u, melted the middle of the stack at 5000 K, held it at 3200 K for 4.5 ps, cooled it to 1400 K in 9 ps and then to 100 K, and relaxed it. r²SCAN in our DFT code at 500 eV (PAW, Γ point, dipole correction) then relaxed it for up to 12 steps, towards 0.12 eV/Å. Atoms tagged 0 stayed where the potentials put them, and those tagged 2 moved as one body. The undoped stacks' and crystalline oxides' values were calculated beforehand in our DFT code, with the same PAW files. A threshold shift is the vacuum step of a blank, which is the same stack with a layer of HfO₂, less this stack's. The learned potential is poor for open 4f shells, so it melted Y in place of Dy, and only the DFT relaxation tells the two apart. There Dy is trivalent, with its 4f electrons held in the core, so their levels are left out of the gap. In trials with P alone, no chain of bonds joined the silica to the hafnia in 3 of 16 cells. The shift of such a cell is that of two separate faces with the oxide between them, and not of a bonded gate stack.", "check_against_measurements": "This method missed its check: for six elements, differences between mean shifts were 0.32 V off, where 0.25 was allowed and predicting no change gives 0.44. That supports a large change's direction, and not its size. The other quantities are unchecked. Measured with Dy alone, in other stacks: about −0.25 V from a 1 nm cap, of which an unknown share reached the interface (Van Elshocht et al., Journal of Vacuum Science and Technology B 27, 209, 2009). No measured shift was compared for P.", "limits": "There is no silicon channel, gate metal or fixed charge, and the layer was put at the interface by hand. The potentials have no explicit long-range electrostatics. PET-MAD's energies favour large dipoles more than r²SCAN's do, so it probably exaggerates differences between layers. The slab's free faces can set its gap. The melt's height is fixed by an assumed volume for each oxide, which the added thickness mostly repeats.", "note": "This is one small glass. Its step scatters from glass to glass by 0.6 to 1.2 V, depending on the layer, so only the mean of many is a prediction. A state's shares are as our DFT code divides it among the atoms, and another division would give other shares.", "caution": "Some of these results are doubtful; see the notes after them.", "zero_of_the_shifts": "The blank only adds HfO₂ to HfO₂, which should shift nothing, yet its vacuum step lies 0.26 ± 0.05 V from that of the stack with no layer, for an unknown cause. So the zero of these shifts is unsure by about that much, and those from the blank were mostly more negative than the measured ones. This layer's mean shift is negative from the blank and positive from the stack with no layer, so the calculation doesn't show which way it moves a threshold.", "threshold_shift_of_all_cells_V": {"mean": -0.204, "standard_error": 0.08, "cells": 128, "mean_from_the_stack_with_no_layer": 0.061}, "r2SCAN": {"vacuum_step_hafnia_less_silica_eV": -2.35, "slab_gap_eV": 3.707, "highest_filled_state_shares": {"Si": 0.03, "O": 0.96, "Hf": 0.0, "P": 0.0, "Dy": 0.02}, "lowest_empty_state_shares": {"Si": 0.0, "O": 0.4, "Hf": 0.6, "P": 0.0, "Dy": 0.0}, "threshold_shift_V": 0.484, "largest_force_left_eV_per_angstrom": 0.167, "dopants": {"Dy": {"effective_coordination_number": 4.81, "oxygen_bond_angstrom": 2.242, "share_of_its_oxygens_on_Si": 0.47, "share_of_its_oxygens_on_Hf": 0.32}, "P": {"effective_coordination_number": 3.89, "oxygen_bond_angstrom": 1.539, "share_of_its_oxygens_on_Si": 0.13, "share_of_its_oxygens_on_Hf": 0.47}}, "Si_O_Si_bridges": 41, "oxygens_on_one_Si": 14, "O_O_bonds": 0}, "structure_from_the_learned_potentials": {"cell_angstrom": [10.5, 10.5, 30.0], "elements": "Si O O O O Si O Si O O O O O O O O Si O O O O Si Si O Si Si Si Si O O O O O O O O O Si O O O Si Si O O O Si O Si Si Si Si O O Si O O O O O O O Si Si O O Si Si O Si O O O O O O O Hf O O O O O O Hf Hf Hf Hf Hf Hf Hf O O Hf Hf Hf Hf Hf Hf Hf Hf Hf Hf O O O O O Hf O O O Hf O O Hf O O O O O O O O O O O O O Hf O O Hf O O O O O Hf O O O O O O O O P O O O O O O Dy Dy P O P O O Dy O O O P O Dy", "tags": "000001100110010111111111100010001000000110111110011101001001010011111110221112121112121112222121111112212212211121221112221222122211222211122112111111111111111111111111", "positions_angstrom": [[9.438, 1.567, 7.44], [3.667, 6.087, 7.599], [10.252, 8.343, 5.819], [7.912, 2.169, 7.593], [0.241, 3.894, 8.721], [1.145, 8.384, 11.826], [1.902, 2.098, 14.57], [0.986, 3.529, 7.348], [6.335, 0.138, 7.354], [6.897, 5.788, 11.707], [4.643, 10.417, 10.841], [3.45, 8.221, 9.123], [4.907, 9.695, 5.462], [1.036, 1.805, 11.162], [9.073, 8.654, 8.319], [9.303, 0.868, 17.496], [0.532, 5.577, 12.416], [6.577, 1.356, 11.924], [0.703, 5.297, 10.808], [3.919, 9.799, 13.359], [2.694, 8.606, 11.476], [6.375, 7.106, 10.866], [7.5, 1.957, 13.088], [1.086, 7.065, 12.745], [10.048, 4.897, 9.751], [6.342, 1.71, 7.709], [2.511, 9.424, 8.532], [1.383, 8.343, 6.023], [9.622, 0.032, 10.904], [2.467, 2.821, 7.47], [5.47, 8.047, 7.403], [5.261, 2.635, 6.893], [9.401, 5.583, 12.701], [9.355, 0.16, 6.659], [1.267, 4.969, 6.674], [10.402, 2.577, 6.584], [9.43, 6.233, 9.059], [3.481, 10.419, 5.874], [10.253, 1.352, 8.834], [1.641, 10.26, 9.612], [5.503, 6.608, 9.56], [2.72, 5.62, 6.353], [1.79, 3.199, 15.798], [7.768, 3.527, 12.859], [5.893, 1.767, 9.318], [5.367, 8.065, 11.727], [0.099, 10.297, 17.469], [7.583, 8.795, 6.074], [6.082, 9.27, 6.539], [5.299, 1.434, 10.833], [4.177, 9.228, 11.883], [9.229, 7.745, 9.647], [2.229, 6.995, 5.589], [8.88, 1.053, 13.203], [9.071, 9.065, 6.73], [2.196, 9.582, 5.304], [0.658, 9.724, 12.74], [1.453, 8.596, 7.629], [3.56, 4.339, 5.686], [7.786, 7.842, 10.426], [3.37, 10.364, 7.515], [0.028, 8.101, 10.618], [4.518, 7.212, 8.412], [3.714, 2.834, 6.373], [8.647, 9.506, 15.588], [8.79, 4.226, 10.548], [9.611, 10.281, 12.499], [8.176, 4.801, 11.952], [4.24, 2.482, 11.412], [0.432, 0.753, 10.145], [2.988, 4.341, 15.725], [3.457, 1.497, 5.443], [0.309, 9.784, 22.669], [3.813, 2.01, 22.878], [0.237, 3.134, 19.15], [2.027, 8.721, 20.995], [9.134, 0.668, 20.556], [7.312, 0.537, 24.258], [5.588, 3.379, 21.014], [7.308, 9.783, 22.671], [5.571, 0.7, 20.831], [5.317, 5.943, 20.537], [3.971, 3.676, 18.912], [5.56, 6.944, 24.689], [7.312, 4.767, 20.596], [3.811, 0.536, 24.257], [8.948, 2.189, 19.244], [7.295, 10.143, 20.644], [7.721, 9.92, 17.362], [2.06, 8.375, 23.154], [9.06, 3.128, 23.174], [9.058, 4.502, 24.643], [2.061, 1.687, 24.693], [9.04, 7.238, 19.251], [5.56, 8.374, 23.154], [0.45, 9.913, 20.614], [2.121, 2.107, 19.14], [5.544, 2.169, 19.337], [5.665, 7.473, 19.299], [3.641, 4.778, 20.642], [3.699, 10.065, 20.568], [7.309, 5.794, 24.268], [3.809, 5.794, 24.268], [5.544, 8.656, 20.975], [9.059, 6.943, 24.689], [5.558, 9.748, 24.621], [7.276, 6.244, 19.116], [2.058, 4.502, 24.643], [5.561, 3.126, 23.175], [3.877, 1.006, 19.037], [4.435, 1.509, 15.164], [2.047, 5.845, 20.486], [0.31, 5.793, 24.267], [4.38, 6.706, 17.766], [3.808, 4.534, 22.689], [0.311, 0.537, 24.257], [9.225, 8.591, 20.918], [9.791, 8.985, 18.164], [7.301, 8.823, 19.111], [0.309, 4.535, 22.687], [5.56, 4.502, 24.642], [7.31, 4.536, 22.688], [7.318, 3.424, 19.058], [0.31, 2.012, 22.878], [9.063, 9.747, 24.622], [2.059, 6.943, 24.687], [0.961, 10.091, 16.191], [3.81, 7.258, 22.872], [0.309, 7.257, 22.87], [9.06, 8.373, 23.154], [9.078, 5.895, 20.834], [8.954, 3.372, 21.011], [2.062, 3.126, 23.174], [9.061, 1.686, 24.696], [7.31, 7.257, 22.871], [7.312, 2.012, 22.879], [2.058, 0.741, 20.859], [7.161, 0.87, 18.879], [0.332, 4.786, 20.46], [5.563, 1.686, 24.696], [2.061, 9.749, 24.622], [3.843, 8.672, 18.921], [10.46, 5.95, 18.744], [3.805, 9.782, 22.669], [1.989, 7.382, 17.52], [6.652, 8.05, 16.914], [8.661, 6.608, 16.947], [5.806, 1.598, 15.743], [1.403, 4.504, 13.171], [8.805, 8.944, 13.169], [6.429, 5.671, 16.055], [0.946, 0.327, 18.78], [6.256, 0.265, 16.356], [5.812, 2.627, 16.914], [4.654, 4.581, 16.867], [2.804, 10.497, 15.059], [3.378, 7.948, 17.556], [0.445, 4.079, 16.02], [8.952, 8.373, 14.609], [2.094, 2.322, 17.172], [7.718, 7.352, 14.738], [0.381, 6.111, 16.521], [6.846, 1.968, 14.638], [3.718, 8.861, 16.418], [10.202, 7.629, 14.94], [7.327, 6.855, 16.215], [2.115, 3.339, 20.944], [2.372, 2.747, 12.468]]}, "structure_after_r2SCAN": {"cell_angstrom": [10.5, 10.5, 30.0], "elements": "Si O O O O Si O Si O O O O O O O O Si O O O O Si Si O Si Si Si Si O O O O O O O O O Si O O O Si Si O O O Si O Si Si Si Si O O Si O O O O O O O Si Si O O Si Si O Si O O O O O O O Hf O O O O O O Hf Hf Hf Hf Hf Hf Hf O O Hf Hf Hf Hf Hf Hf Hf Hf Hf Hf O O O O O Hf O O O Hf O O Hf O O O O O O O O O O O O O Hf O O Hf O O O O O Hf O O O O O O O O P O O O O O O Dy Dy P O P O O Dy O O O P O Dy", "tags": "000001100110010111111111100010001000000110111110011101001001010011111110221112121112121112222121111112212212211121221112221222122211222211122112111111111111111111111111", "positions_angstrom": [[9.438, 1.567, 7.44], [3.667, 6.087, 7.599], [10.252, 8.343, 5.819], [7.912, 2.169, 7.593], [0.241, 3.894, 8.721], [1.211, 8.331, 11.737], [1.907, 1.929, 14.274], [0.986, 3.529, 7.348], [6.335, 0.138, 7.354], [6.844, 5.699, 11.657], [4.679, 10.358, 10.762], [3.45, 8.221, 9.123], [4.907, 9.695, 5.462], [0.936, 1.764, 11.17], [9.073, 8.654, 8.319], [9.318, 0.277, 17.191], [0.477, 5.549, 12.401], [6.585, 1.298, 11.839], [0.699, 5.125, 10.836], [4.046, 9.786, 13.311], [2.764, 8.577, 11.463], [6.391, 7.058, 10.838], [7.578, 1.852, 12.953], [1.165, 6.989, 12.607], [10.025, 4.877, 9.73], [6.342, 1.71, 7.709], [2.511, 9.424, 8.532], [1.383, 8.343, 6.023], [9.606, -0.09, 10.818], [2.467, 2.821, 7.47], [5.47, 8.047, 7.403], [5.261, 2.635, 6.893], [9.338, 5.596, 12.576], [9.355, 0.16, 6.659], [1.267, 4.969, 6.674], [10.402, 2.577, 6.584], [9.43, 6.233, 9.059], [3.481, 10.419, 5.874], [10.253, 1.352, 8.834], [1.648, 10.244, 9.63], [5.502, 6.587, 9.544], [2.72, 5.62, 6.353], [1.658, 2.836, 15.619], [7.844, 3.429, 12.77], [5.873, 1.773, 9.299], [5.423, 8.026, 11.721], [0.204, 9.839, 17.177], [7.583, 8.795, 6.074], [6.082, 9.27, 6.539], [5.285, 1.388, 10.785], [4.245, 9.197, 11.839], [9.241, 7.739, 9.629], [2.229, 6.995, 5.589], [8.892, 0.877, 13.115], [9.071, 9.065, 6.73], [2.196, 9.582, 5.304], [0.68, 9.633, 12.654], [1.453, 8.596, 7.629], [3.56, 4.339, 5.686], [7.809, 7.79, 10.429], [3.37, 10.364, 7.515], [0.087, 8.049, 10.542], [4.518, 7.212, 8.412], [3.714, 2.834, 6.373], [8.731, 9.073, 15.398], [8.744, 4.186, 10.459], [9.629, 10.117, 12.405], [8.141, 4.739, 11.864], [4.202, 2.409, 11.379], [0.403, 0.702, 10.123], [2.614, 4.224, 15.734], [3.457, 1.497, 5.443], [0.453, 9.378, 22.249], [3.957, 1.604, 22.457], [0.394, 2.73, 18.756], [2.17, 8.317, 20.583], [9.253, 0.264, 20.142], [7.456, 0.132, 23.838], [5.717, 3.023, 20.617], [7.452, 9.378, 22.25], [5.702, 0.312, 20.456], [5.428, 5.57, 20.086], [4.067, 3.31, 18.512], [5.704, 6.539, 24.268], [7.463, 4.383, 20.188], [3.955, 0.131, 23.836], [9.111, 1.788, 18.843], [7.433, 9.742, 20.234], [7.571, 9.621, 16.927], [2.204, 7.97, 22.733], [9.204, 2.723, 22.753], [9.202, 4.097, 24.222], [2.205, 1.282, 24.273], [9.218, 6.824, 18.848], [5.704, 7.969, 22.733], [0.554, 9.435, 20.138], [2.255, 1.705, 18.813], [5.663, 1.805, 18.973], [5.811, 7.084, 18.845], [3.774, 4.417, 20.236], [3.838, 9.666, 20.158], [7.453, 5.389, 23.848], [3.953, 5.389, 23.847], [5.73, 8.256, 20.529], [9.203, 6.538, 24.268], [5.702, 9.343, 24.2], [7.424, 5.875, 18.765], [2.202, 4.097, 24.222], [5.705, 2.721, 22.754], [4.02, 0.618, 18.637], [4.483, 1.697, 14.906], [2.168, 5.456, 20.079], [0.454, 5.388, 23.846], [4.45, 6.303, 17.344], [3.952, 4.129, 22.268], [0.455, 0.132, 23.836], [9.301, 8.185, 20.564], [10.299, 8.523, 18.136], [7.504, 8.463, 18.649], [0.453, 4.13, 22.266], [5.704, 4.097, 24.222], [7.454, 4.131, 22.267], [7.495, 3.03, 18.702], [0.454, 1.607, 22.458], [9.207, 9.342, 24.201], [2.203, 6.538, 24.266], [1.034, 9.714, 15.867], [3.954, 6.852, 22.451], [0.453, 6.852, 22.45], [9.204, 7.968, 22.733], [9.247, 5.496, 20.437], [9.121, 2.97, 20.607], [2.206, 2.721, 22.753], [9.205, 1.281, 24.275], [7.454, 6.852, 22.45], [7.456, 1.607, 22.459], [2.202, 0.32, 20.442], [7.222, 0.503, 18.478], [0.47, 4.384, 20.038], [5.707, 1.281, 24.275], [2.205, 9.344, 24.201], [3.963, 8.266, 18.528], [10.59, 5.491, 18.306], [3.949, 9.377, 22.248], [2.077, 6.986, 17.116], [6.625, 7.658, 16.575], [8.719, 6.298, 16.622], [5.843, 1.451, 15.489], [1.23, 4.512, 13.328], [8.858, 8.712, 12.98], [6.495, 5.26, 15.766], [1.017, 0.074, 18.408], [6.083, -0.01, 15.932], [5.943, 2.331, 16.759], [4.585, 4.185, 16.477], [2.901, 10.437, 14.973], [3.455, 7.562, 17.157], [0.212, 3.459, 15.92], [9.006, 7.99, 14.349], [2.268, 1.829, 16.778], [7.733, 7.011, 14.43], [0.583, 5.569, 16.075], [6.969, 1.828, 14.51], [3.779, 8.535, 16.068], [10.236, 7.223, 14.662], [7.369, 6.468, 15.904], [2.268, 2.946, 20.557], [2.291, 2.831, 12.306]]}, "notes_on_the_results": {"known_limit": "Where our DFT code holds a lanthanide's 4f shell in the core, it uses pslibrary's PAW files with an added f projector. That projector was set by agreement with VASP, so a repeat in VASP isn't wholly independent. "}, "run_times": ["melt and quench of 2 cells with the learned potential PET-MAD, 64 runs (168 atoms): 2,572 to 6,268 s each on 4 vCPUs (AMD EPYC, Intel Xeon).", "r²SCAN relaxation in our DFT code, 128 runs (168 atoms): 143 to 1,090 s each on 16 vCPUs (AMD EPYC, Intel Xeon).", "HSE06 single point in our DFT code, 4 runs (168 atoms): 658 to 1,428 s each on 16 vCPUs (AMD EPYC, Intel Xeon)."]}